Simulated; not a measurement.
{"pair": "N–Lu", "atomic_numbers": [7, 71], "series": ["Short-range repulsion between N and another atom", "Short-range repulsion between Lu and another atom"], "about": "The energy of two neutral atoms as they're pushed together, over that of the separate atoms in the same method. It sets how an ion scatters and slows in plasma etching, sputtering and implantation. Each value is that of the lowest electronic state found with the nuclei at rest. A real collision can be too fast to stay in that state, and can eject electrons, and in a solid the neighbours change the last few eV.", "method": "All-electron calculations in PySCF, spin-unrestricted, with scalar relativity (spin-free X2C), Gaussian nuclei, density fitting and no spin–orbit coupling. The basis is Dyall's uncontracted all-electron triple-zeta one, to which we added even-tempered diffuse functions, and d and f functions in its gaps. It has no counterpoise correction. Of the functionals, r²SCAN is the main one, and only ωB97M-V has a term for dispersion.", "search": "At each distance r²SCAN searched the spins and the numbers of filled σ, π, δ and φ orbitals, in the like double-zeta basis, with real orbitals and the symmetry C2v. It moved one electron at a time, tried the neighbouring distances' configurations and orbitals, and tried opposite spins on the two atoms. The other methods ranked up to twelve of its configurations within 2 eV of its lowest, in that basis. Its own lowest few and each of theirs were then run in the triple-zeta basis, where each method gives its lowest. They all start from r²SCAN's orbitals, so they can miss a state that it puts higher or lacks, as where Hartree–Fock would part the two spins further, or slide into another of the same symmetry. No solution's stability was tested, so one may be a saddle point, and too high. For each free atom, up to eight within 2 eV were run in every method. A d-block atom was also run from every high-spin filling of its s and d orbitals, and of their hybrids. Under about 100 eV, Hartree–Fock then made a like search of its own for the pair, and gives the lower of its two results. MP2 and CCSD(T) weren't run on that search's states.", "correlated_methods": "CCSD(T) is unrestricted MP2 in the triple-zeta basis, plus the difference between CCSD(T) and MP2 in the double-zeta one, without its highest empty orbitals. For the pair it's the lowest over the configurations that are lowest in r²SCAN, ωB97M-V or MP2. A run with an amplitude over 0.6 has broken down, and isn't counted, for the pair or for an atom. CCSD(T) also needs the same Hartree–Fock determinant in both bases. So under 100 eV it isn't given where a jump in the difference between their MP2 correlation energies suggests otherwise, as at about 0.2% of points. MP2 and CCSD(T) correlate the outer 30 of the 78 electrons, and are given only at distances where a gap still lies between those and the rest. In MP2 tests of four heavy pairs that freeze shallow shells, that raised the repulsion by up to 4% at 20 to 110 eV, and by up to 16% at a few eV.", "formulas": "ZBL, Kr–C and Molière aren't calculations of this pair. They're the general screened Coulomb formulas that simulators of sputtering and implantation use, with the last two on Firsov's screening length, as in SDTrimSP's manual (Mutzke et al., report IPP 2019-02).", "numerical_checks": "A sample of 89 pairs was searched again, about twice as widely. Atoms with open d shells are the hardest to search, and there is one such atom in 39 of those pairs, and two in 14. Of the sample's 1845 distances, the second search was over 0.05 eV lower at 5 (at worst by 0.08 eV, for Mg–La at 2.2 Å, or 4% of its energy of 2.11 eV), and the first at 4 (at worst by 0.12 eV, for Br–Zr at 2 Å, or 7.1% of its energy of -1.67 eV). At 24 test geometries of 12 pairs, a much finer grid, exact integrals on the same density, and dropping fewer nearly dependent functions each moved r²SCAN's repulsion by at most 0.004 eV, and at most 0.7%.", "lab_check": "This sort of pair hasn't been checked against measurements, which we have only for pairs of noble gases. Pairs of noble gases missed our check against 26 curves of 14 pairs, which were fitted to the scattering of fast beams between 1954 and 1974, and mostly come from one review (Leonas, Sov. Phys. Usp. 15, 266 (1973)). At the middles of those curves, from 0.4 to 78 eV, r²SCAN's closest approach is off by a mean 5.4% (the mark was 5%, the signed mean is +3.7% and the worst 13%), CCSD(T)'s by 5.4% and the ZBL formula's by 9.7%. In its changes between pairs, of a mean 0.61 Å, r²SCAN is off by 21% (the mark was a third), with the right sign in 219 of the 222 over 0.1 Å.", "doubts": ["Some of these results are doubtful; see the notes after them."], "free_atoms_in_r²SCAN": {"N": {"spin": 3, "highest_filled_level_eV": -8.89}, "Lu": {"spin": 1, "highest_filled_level_eV": -2.62}}, "energies_eV": [{"distance_Å": 0.2, "r²SCAN": 7934.9, "LDA": 7929.1, "PBE0": 7933.1, "ωB97M-V": 7934.8, "Hartree–Fock": 7928.4, "MP2": 7931.9, "CCSD(T)": 7930.7, "ZBL": 8892.3, "Kr–C": 8388.5, "Molière": 8173.8}, {"distance_Å": 0.25, "r²SCAN": 4820.5, "LDA": 4815.3, "PBE0": 4819.5, "ωB97M-V": 4821.5, "Hartree–Fock": 4815.9, "MP2": 4818.6, "CCSD(T)": 4817.7, "ZBL": 5485.9, "Kr–C": 5183.3, "Molière": 5177.6}, {"distance_Å": 0.3, "r²SCAN": 3132.0, "LDA": 3126.9, "PBE0": 3131.7, "ωB97M-V": 3133.9, "Hartree–Fock": 3130.7, "ZBL": 3582.0, "Kr–C": 3390.3, "Molière": 3503.8}, {"distance_Å": 0.35, "r²SCAN": 2103.9, "LDA": 2099.1, "PBE0": 2103.9, "ωB97M-V": 2106.0, "Hartree–Fock": 2104.8, "MP2": 2103.7, "CCSD(T)": 2104.1, "ZBL": 2439.4, "Kr–C": 2309.0, "Molière": 2481.6}, {"distance_Å": 0.4, "r²SCAN": 1447.4, "LDA": 1443.1, "PBE0": 1447.6, "ωB97M-V": 1449.3, "Hartree–Fock": 1449.4, "MP2": 1446.1, "CCSD(T)": 1447.2, "ZBL": 1716.9, "Kr–C": 1621.8, "Molière": 1815.0}, {"distance_Å": 0.45, "r²SCAN": 1022.3, "LDA": 1018.4, "PBE0": 1022.6, "ωB97M-V": 1024.1, "Hartree–Fock": 1024.8, "MP2": 1020.5, "CCSD(T)": 1022.1, "ZBL": 1240.9, "Kr–C": 1167.6, "Molière": 1358.7}, {"distance_Å": 0.5, "r²SCAN": 740.6, "LDA": 737.0, "PBE0": 741.1, "ωB97M-V": 742.4, "Hartree–Fock": 743.1, "MP2": 738.9, "CCSD(T)": 740.6, "ZBL": 916.6, "Kr–C": 858.0, "Molière": 1034.7}, {"distance_Å": 0.6, "r²SCAN": 407.9, "LDA": 404.9, "PBE0": 408.3, "ωB97M-V": 409.5, "Hartree–Fock": 411.2, "MP2": 406.9, "CCSD(T)": 408.5, "ZBL": 526.5, "Kr–C": 486.9, "Molière": 622.2}, {"distance_Å": 0.7, "r²SCAN": 229.0, "LDA": 226.3, "PBE0": 229.4, "ωB97M-V": 230.1, "Hartree–Fock": 232.8, "MP2": 228.0, "CCSD(T)": 229.4, "ZBL": 318.5, "Kr–C": 290.9, "Molière": 386.8}, {"distance_Å": 0.8, "r²SCAN": 128.7, "LDA": 125.9, "PBE0": 128.7, "ωB97M-V": 129.2, "Hartree–Fock": 132.4, "MP2": 127.3, "CCSD(T)": 128.7, "ZBL": 200.3, "Kr–C": 180.7, "Molière": 245.9}, {"distance_Å": 0.9, "r²SCAN": 72.2, "LDA": 69.74, "PBE0": 72.26, "ωB97M-V": 72.59, "Hartree–Fock": 76.03, "MP2": 71.03, "CCSD(T)": 72.41, "ZBL": 129.8, "Kr–C": 115.6, "Molière": 159.0}, {"distance_Å": 1.0, "r²SCAN": 40.39, "LDA": 38.19, "PBE0": 40.5, "ωB97M-V": 40.73, "Hartree–Fock": 44.0, "MP2": 39.65, "CCSD(T)": 40.88, "ZBL": 86.15, "Kr–C": 75.66, "Molière": 104.1}, {"distance_Å": 1.1, "r²SCAN": 22.12, "LDA": 20.24, "PBE0": 22.32, "ωB97M-V": 22.53, "Hartree–Fock": 25.73, "MP2": 21.63, "CCSD(T)": 22.85, "ZBL": 58.37, "Kr–C": 50.38, "Molière": 68.83}, {"distance_Å": 1.2, "r²SCAN": 11.42, "LDA": 9.784, "PBE0": 11.69, "ωB97M-V": 11.86, "Hartree–Fock": 15.19, "MP2": 11.08, "CCSD(T)": 12.33, "ZBL": 40.26, "Kr–C": 33.99, "Molière": 45.9}, {"distance_Å": 1.3, "r²SCAN": 4.964, "LDA": 3.471, "PBE0": 5.277, "ωB97M-V": 5.41, "Hartree–Fock": 8.911, "MP2": 4.813, "CCSD(T)": 5.96, "ZBL": 28.22, "Kr–C": 23.18, "Molière": 30.83}, {"distance_Å": 1.4, "r²SCAN": 1.001, "LDA": -0.409, "PBE0": 1.331, "ωB97M-V": 1.453, "Hartree–Fock": 4.914, "MP2": 0.686, "CCSD(T)": 1.846, "ZBL": 20.07, "Kr–C": 15.94, "Molière": 20.83}, {"distance_Å": 1.5, "r²SCAN": -1.439, "LDA": -2.764, "PBE0": -1.111, "ωB97M-V": -0.898, "Hartree–Fock": 2.236, "MP2": -1.94, "CCSD(T)": -0.62, "ZBL": 14.47, "Kr–C": 11.04, "Molière": 14.14}, {"distance_Å": 1.6, "r²SCAN": -2.88, "LDA": -4.165, "PBE0": -2.58, "ωB97M-V": -2.239, "Hartree–Fock": 0.52, "MP2": -2.628, "CCSD(T)": -2.111, "ZBL": 10.57, "Kr–C": 7.688, "Molière": 9.645}], "closest_approach": {"about": "The turning point of a head-on collision with that energy in the centre-of-mass frame, by interpolating each method's energies.", "values": [{"energy_eV": 1, "distance_Å": {"r²SCAN": 1.4, "LDA": 1.358, "PBE0": 1.411, "ωB97M-V": 1.416, "Hartree–Fock": 1.561, "MP2": 1.391, "CCSD(T)": 1.429, "ZBL": 2.475, "Kr–C": 2.185, "Molière": 2.211}, "formulas'_errors_in_%_of_r²SCAN's_distance": {"ZBL": 76.8, "Kr–C": 56.0, "Molière": 57.9}, "of_the_methods_but_Hartree–Fock": {"spread_in_%_of_r²SCAN's_distance": 5.1, "against_ZBL": "all stop the atoms closer together"}}, {"energy_eV": 3, "distance_Å": {"r²SCAN": 1.344, "LDA": 1.31, "PBE0": 1.352, "ωB97M-V": 1.355, "Hartree–Fock": 1.468, "MP2": 1.339, "CCSD(T)": 1.367, "ZBL": 2.04, "Kr–C": 1.866, "Molière": 1.911}, "formulas'_errors_in_%_of_r²SCAN's_distance": {"ZBL": 51.8, "Kr–C": 38.9, "Molière": 42.3}, "of_the_methods_but_Hartree–Fock": {"spread_in_%_of_r²SCAN's_distance": 4.2, "against_ZBL": "all stop the atoms closer together"}}, {"energy_eV": 10, "distance_Å": {"r²SCAN": 1.218, "LDA": 1.197, "PBE0": 1.222, "ωB97M-V": 1.224, "Hartree–Fock": 1.279, "MP2": 1.214, "CCSD(T)": 1.231, "ZBL": 1.618, "Kr–C": 1.527, "Molière": 1.591}, "formulas'_errors_in_%_of_r²SCAN's_distance": {"ZBL": 32.8, "Kr–C": 25.4, "Molière": 30.6}, "of_the_methods_but_Hartree–Fock": {"spread_in_%_of_r²SCAN's_distance": 2.8, "against_ZBL": "all stop the atoms closer together"}}, {"energy_eV": 30, "distance_Å": {"r²SCAN": 1.05, "LDA": 1.039, "PBE0": 1.051, "ωB97M-V": 1.052, "Hartree–Fock": 1.071, "MP2": 1.047, "CCSD(T)": 1.054, "ZBL": 1.282, "Kr–C": 1.232, "Molière": 1.307}, "formulas'_errors_in_%_of_r²SCAN's_distance": {"ZBL": 22.1, "Kr–C": 17.4, "Molière": 24.5}, "of_the_methods_but_Hartree–Fock": {"spread_in_%_of_r²SCAN's_distance": 1.4, "against_ZBL": "all stop the atoms closer together"}}, {"energy_eV": 100, "distance_Å": {"r²SCAN": 0.844, "LDA": 0.839, "PBE0": 0.844, "ωB97M-V": 0.844, "Hartree–Fock": 0.85, "MP2": 0.841, "CCSD(T)": 0.844, "ZBL": 0.963, "Kr–C": 0.934, "Molière": 1.01}, "formulas'_errors_in_%_of_r²SCAN's_distance": {"ZBL": 14.1, "Kr–C": 10.7, "Molière": 19.7}, "of_the_methods_but_Hartree–Fock": {"spread_in_%_of_r²SCAN's_distance": 0.6, "against_ZBL": "all stop the atoms closer together"}}, {"energy_eV": 300, "distance_Å": {"r²SCAN": 0.653, "LDA": 0.651, "PBE0": 0.653, "ωB97M-V": 0.654, "Hartree–Fock": 0.655, "MP2": 0.652, "CCSD(T)": 0.653, "ZBL": 0.713, "Kr–C": 0.694, "Molière": 0.756}, "formulas'_errors_in_%_of_r²SCAN's_distance": {"ZBL": 9.1, "Kr–C": 6.2, "Molière": 15.7}, "of_the_methods_but_Hartree–Fock": {"spread_in_%_of_r²SCAN's_distance": 0.4, "against_ZBL": "all stop the atoms closer together"}}, {"energy_eV": 1000, "distance_Å": {"r²SCAN": 0.4533, "LDA": 0.4527, "PBE0": 0.4534, "ωB97M-V": 0.4536, "Hartree–Fock": 0.4537, "MP2": 0.453, "CCSD(T)": 0.4533, "ZBL": 0.4853, "Kr–C": 0.4748, "Molière": 0.506}, "formulas'_errors_in_%_of_r²SCAN's_distance": {"ZBL": 7.1, "Kr–C": 4.7, "Molière": 11.7}, "of_the_methods_but_Hartree–Fock": {"spread_in_%_of_r²SCAN's_distance": 0.2, "against_ZBL": "all stop the atoms closer together"}}, {"energy_eV": 3000, "distance_Å": {"r²SCAN": 0.3052, "LDA": 0.305, "PBE0": 0.3052, "ωB97M-V": 0.3053, "Hartree–Fock": 0.3052, "MP2": 0.3047, "CCSD(T)": 0.3047, "ZBL": 0.3225, "Kr–C": 0.3154, "Molière": 0.3218}, "formulas'_errors_in_%_of_r²SCAN's_distance": {"ZBL": 5.6, "Kr–C": 3.3, "Molière": 5.4}, "of_the_methods_but_Hartree–Fock": {"spread_in_%_of_r²SCAN's_distance": 0.2, "against_ZBL": "all stop the atoms closer together"}}]}, "momentum_transfer_cross_section": {"about": "The classical scattering integral of 1 − cos θ over the impact area, at that energy in the centre-of-mass frame, by our own quadrature. A calculated curve counts only where it's positive, so the pair's attraction is left out. The nuclear stopping is the energy that the moving atom loses to one at rest, integrated over the impact area, and so is that area times half its loss in a head-on collision. It's for the elements' mean masses, and leaves out electronic stopping.", "values": [{"energy_eV": 100, "area_Å²": {"r²SCAN": 2.59, "LDA": 2.56, "PBE0": 2.59, "ωB97M-V": 2.6, "MP2": 2.58, "CCSD(T)": 2.59, "ZBL": 3.48, "Kr–C": 3.27, "Molière": 3.77}, "formulas'_errors_in_%_of_r²SCAN's_area": {"ZBL": 34.3, "Kr–C": 26.0, "Molière": 45.5}, "nuclear_stopping": {"N on Lu": {"energy_in_the_laboratory_eV": 108, "eV_Å²": {"r²SCAN": 38.4, "ZBL": 51.6}}, "Lu on N": {"energy_in_the_laboratory_eV": 1349, "eV_Å²": {"r²SCAN": 480.0, "ZBL": 645.0}}}}, {"energy_eV": 300, "area_Å²": {"r²SCAN": 1.62, "LDA": 1.61, "PBE0": 1.62, "ωB97M-V": 1.62, "MP2": 1.61, "CCSD(T)": 1.62, "ZBL": 1.97, "Kr–C": 1.87, "Molière": 2.21}, "formulas'_errors_in_%_of_r²SCAN's_area": {"ZBL": 21.9, "Kr–C": 15.4, "Molière": 36.7}, "nuclear_stopping": {"N on Lu": {"energy_in_the_laboratory_eV": 324, "eV_Å²": {"r²SCAN": 72.0, "ZBL": 87.8}}, "Lu on N": {"energy_in_the_laboratory_eV": 4047, "eV_Å²": {"r²SCAN": 899.0, "ZBL": 1100.0}}}}, {"energy_eV": 1000, "area_Å²": {"r²SCAN": 0.833, "LDA": 0.831, "PBE0": 0.834, "ωB97M-V": 0.835, "MP2": 0.832, "CCSD(T)": 0.833, "ZBL": 0.96, "Kr–C": 0.916, "Molière": 1.07}, "formulas'_errors_in_%_of_r²SCAN's_area": {"ZBL": 15.2, "Kr–C": 9.9, "Molière": 28.4}, "nuclear_stopping": {"N on Lu": {"energy_in_the_laboratory_eV": 1080, "eV_Å²": {"r²SCAN": 124.0, "ZBL": 142.0}}, "Lu on N": {"energy_in_the_laboratory_eV": 13491, "eV_Å²": {"r²SCAN": 1540.0, "ZBL": 1780.0}}}}, {"energy_eV": 3000, "area_Å²": {"r²SCAN": 0.399, "LDA": 0.398, "PBE0": 0.399, "ωB97M-V": 0.399, "MP2": 0.398, "CCSD(T)": 0.398, "ZBL": 0.448, "Kr–C": 0.429, "Molière": 0.469}, "formulas'_errors_in_%_of_r²SCAN's_area": {"ZBL": 12.3, "Kr–C": 7.6, "Molière": 17.6}, "nuclear_stopping": {"N on Lu": {"energy_in_the_laboratory_eV": 3240, "eV_Å²": {"r²SCAN": 177.0, "ZBL": 199.0}}, "Lu on N": {"energy_in_the_laboratory_eV": 40474, "eV_Å²": {"r²SCAN": 2210.0, "ZBL": 2490.0}}}}]}, "electronic_states": {"about": "In r²SCAN. The screening is the energy as a share of the bare nuclei's repulsion. The spin is the excess of electrons with one spin over those with the other, or 2S. Where S² is well over S(S + 1), the determinant mixes several spin states, and its spin needn't be the true ground state's. Other methods' spins are given where their lowest configuration's differs. A dipole is positive if the second atom's end is. The next configuration's energy is over the lowest's, and is given only where one that was run lies within 1 eV. It has to differ in its numbers of σ, π, δ or φ electrons, or of doubly filled orbitals.", "values": [{"distance_Å": 0.2, "screening": 0.222, "electrons": "28 σ, 32 π, 14 δ, 4 φ", "spin": 0, "S²": 1.0, "highest_filled_level_eV": -5.38, "dipole_D": 0.67, "spin_in_other_methods": {"LDA": 2, "PBE0": 2, "ωB97M-V": 2, "Hartree–Fock": 2, "MP2": 2, "CCSD(T)": 2}, "next_configuration_eV": 0.1, "starts_tried": 11}, {"distance_Å": 0.25, "screening": 0.168, "electrons": "28 σ, 32 π, 14 δ, 4 φ", "spin": 0, "S²": 1.0, "highest_filled_level_eV": -5.54, "dipole_D": 0.79, "spin_in_other_methods": {"LDA": 2, "PBE0": 2, "ωB97M-V": 2, "Hartree–Fock": 2, "MP2": 2, "CCSD(T)": 2}, "next_configuration_eV": 0.87, "starts_tried": 12}, {"distance_Å": 0.3, "screening": 0.131, "electrons": "28 σ, 32 π, 14 δ, 4 φ", "spin": 0, "S²": 1.0, "highest_filled_level_eV": -5.6, "dipole_D": 0.81, "spin_in_other_methods": {"LDA": 2, "PBE0": 2, "ωB97M-V": 2, "Hartree–Fock": 2}, "next_configuration_eV": 0.92, "starts_tried": 12}, {"distance_Å": 0.35, "screening": 0.103, "electrons": "28 σ, 32 π, 14 δ, 4 φ", "spin": 0, "S²": 1.0, "highest_filled_level_eV": -4.43, "dipole_D": 0.44, "spin_in_other_methods": {"LDA": 2, "PBE0": 2, "ωB97M-V": 2, "Hartree–Fock": 2, "MP2": 2, "CCSD(T)": 2}, "next_configuration_eV": 0.85, "starts_tried": 14}, {"distance_Å": 0.4, "screening": 0.0809, "electrons": "28 σ, 32 π, 14 δ, 4 φ", "spin": 0, "S²": 1.0, "highest_filled_level_eV": -3.36, "dipole_D": -0.26, "spin_in_other_methods": {"LDA": 2, "PBE0": 2, "ωB97M-V": 2, "Hartree–Fock": 2, "MP2": 2, "CCSD(T)": 2}, "next_configuration_eV": 0.76, "starts_tried": 16}, {"distance_Å": 0.45, "screening": 0.0643, "electrons": "28 σ, 32 π, 14 δ, 4 φ", "spin": 0, "S²": 1.0, "highest_filled_level_eV": -2.67, "dipole_D": -0.7, "spin_in_other_methods": {"LDA": 2, "PBE0": 2, "ωB97M-V": 2, "Hartree–Fock": 2, "MP2": 2, "CCSD(T)": 2}, "next_configuration_eV": 0.68, "starts_tried": 16}, {"distance_Å": 0.5, "screening": 0.0517, "electrons": "29 σ, 32 π, 13 δ, 4 φ", "spin": 2, "S²": 2.01, "highest_filled_level_eV": -3.35, "dipole_D": -1.55, "next_configuration_eV": 0.07, "starts_tried": 19}, {"distance_Å": 0.6, "screening": 0.0342, "electrons": "29 σ, 32 π, 13 δ, 4 φ", "spin": 2, "S²": 2.0, "highest_filled_level_eV": -3.41, "dipole_D": -0.86, "starts_tried": 15}, {"distance_Å": 0.7, "screening": 0.0224, "electrons": "29 σ, 32 π, 13 δ, 4 φ", "spin": 2, "S²": 2.0, "highest_filled_level_eV": -2.9, "dipole_D": -0.13, "spin_in_other_methods": {"LDA": 0, "ωB97M-V": 0, "MP2": 0, "CCSD(T)": 0}, "next_configuration_eV": 0.41, "starts_tried": 16}, {"distance_Å": 0.8, "screening": 0.0144, "electrons": "30 σ, 32 π, 12 δ, 4 φ", "spin": 0, "S²": 0.0, "highest_filled_level_eV": -3.58, "dipole_D": 0.15, "next_configuration_eV": 0.16, "starts_tried": 14}, {"distance_Å": 0.9, "screening": 0.00908, "electrons": "30 σ, 32 π, 12 δ, 4 φ", "spin": 0, "S²": 0.0, "highest_filled_level_eV": -3.46, "dipole_D": 1.28, "next_configuration_eV": 0.56, "starts_tried": 13}, {"distance_Å": 1.0, "screening": 0.00564, "electrons": "30 σ, 32 π, 12 δ, 4 φ", "spin": 0, "S²": 0.38, "highest_filled_level_eV": -3.36, "dipole_D": 1.4, "spin_in_other_methods": {"Hartree–Fock": 2}, "next_configuration_eV": 0.16, "starts_tried": 13}, {"distance_Å": 1.1, "screening": 0.0034, "electrons": "30 σ, 32 π, 12 δ, 4 φ", "spin": 0, "S²": 0.67, "highest_filled_level_eV": -3.44, "dipole_D": 1.36, "spin_in_other_methods": {"Hartree–Fock": 2, "MP2": 2}, "next_configuration_eV": 0.04, "starts_tried": 14}, {"distance_Å": 1.2, "screening": 0.00191, "electrons": "30 σ, 32 π, 12 δ, 4 φ", "spin": 0, "S²": 0.74, "highest_filled_level_eV": -3.52, "dipole_D": 1.91, "spin_in_other_methods": {"Hartree–Fock": 2, "MP2": 2}, "next_configuration_eV": 0.0, "starts_tried": 16}, {"distance_Å": 1.3, "screening": 0.000902, "electrons": "30 σ, 32 π, 12 δ, 4 φ", "spin": 2, "S²": 2.0, "highest_filled_level_eV": -3.86, "dipole_D": 0.97, "spin_in_other_methods": {"LDA": 0, "PBE0": 0, "ωB97M-V": 0}, "next_configuration_eV": 0.01, "starts_tried": 15}, {"distance_Å": 1.4, "screening": 0.000196, "electrons": "30 σ, 32 π, 12 δ, 4 φ", "spin": 2, "S²": 2.0, "highest_filled_level_eV": -4.0, "dipole_D": 1.92, "spin_in_other_methods": {"LDA": 0, "PBE0": 0, "ωB97M-V": 0, "MP2": 0, "CCSD(T)": 0}, "next_configuration_eV": 0.03, "starts_tried": 15}, {"distance_Å": 1.5, "screening": -0.000302, "electrons": "30 σ, 32 π, 12 δ, 4 φ", "spin": 0, "S²": 0.32, "highest_filled_level_eV": -3.64, "dipole_D": 3.76, "spin_in_other_methods": {"PBE0": 2, "Hartree–Fock": 2}, "next_configuration_eV": 0.01, "starts_tried": 14}, {"distance_Å": 1.6, "screening": -0.000644, "electrons": "30 σ, 32 π, 12 δ, 4 φ", "spin": 0, "S²": 0.45, "highest_filled_level_eV": -3.99, "dipole_D": 3.88, "spin_in_other_methods": {"PBE0": 2, "Hartree–Fock": 2, "MP2": 2, "CCSD(T)": 2}, "next_configuration_eV": 0.04, "starts_tried": 14}]}, "convergence_with_the_basis": [{"distance_Å": 0.3, "r²SCAN_eV": {"double_zeta": 3158.6, "triple_zeta": 3132.0, "quadruple_zeta": 3128.7}, "triple_over_quadruple_in_%": 0.1}, {"distance_Å": 0.7, "r²SCAN_eV": {"double_zeta": 233.8, "triple_zeta": 229.0, "quadruple_zeta": 228.5}, "triple_over_quadruple_in_%": 0.2}, {"distance_Å": 1.1, "r²SCAN_eV": {"double_zeta": 22.72, "triple_zeta": 22.12, "quadruple_zeta": 21.95}, "triple_over_quadruple_in_%": 0.8}, {"distance_Å": 1.3, "r²SCAN_eV": {"double_zeta": 5.136, "triple_zeta": 4.964, "quadruple_zeta": 4.902}, "triple_over_quadruple_in_%": 1.3}], "against_VASP": {"about": "How close VASP's PAW files can come. These are other runs than those above: r²SCAN without spin and with Fermi smearing of 0.3 eV, for the pair and its atoms, so that both codes treat spin and occupations alike. The values are free energies. VASP had its PBE-made files, a cubic box of 11 Å and the stated cutoff. Its error is against PySCF with all electrons, and includes those of its frozen cores, its overlapping spheres, its cutoff and its box, and that of PySCF's basis. The box's reached 3.5% in tests with Cs, at 3 eV. VASP's error is given as a percentage only where the all-electron repulsion is over 3 eV. A null is a run that didn't converge or finish, as VASP's may not where its spheres overlap far.", "values": [{"distance_Å": 0.8, "all_electrons_eV": 125.7, "VASP_eV": {"N and Lu_3 at 400 eV": 123.2, "N and Lu at 400 eV": 167.5, "N_h_GW and Lu at 900 eV": 157.1}, "error_in_%": {"N and Lu_3 at 400 eV": -2.0, "N and Lu at 400 eV": 33.2, "N_h_GW and Lu at 900 eV": 24.9}}, {"distance_Å": 0.9, "all_electrons_eV": 69.29, "VASP_eV": {"N and Lu_3 at 400 eV": 76.67, "N and Lu at 400 eV": 94.97, "N_h_GW and Lu at 900 eV": 93.93}, "error_in_%": {"N and Lu_3 at 400 eV": 10.7, "N and Lu at 400 eV": 37.1, "N_h_GW and Lu at 900 eV": 35.6}}, {"distance_Å": 1.0, "all_electrons_eV": 37.45, "VASP_eV": {"N and Lu_3 at 400 eV": 46.51, "N and Lu at 400 eV": 52.95, "N_h_GW and Lu at 900 eV": 54.06}, "error_in_%": {"N and Lu_3 at 400 eV": 24.2, "N and Lu at 400 eV": 41.4, "N_h_GW and Lu at 900 eV": 44.3}}, {"distance_Å": 1.1, "all_electrons_eV": 19.23, "VASP_eV": {"N and Lu_3 at 400 eV": 26.91, "N and Lu at 400 eV": 28.26, "N_h_GW and Lu at 900 eV": 28.89}, "error_in_%": {"N and Lu_3 at 400 eV": 39.9, "N and Lu at 400 eV": 46.9, "N_h_GW and Lu at 900 eV": 50.2}}, {"distance_Å": 1.2, "all_electrons_eV": 8.52, "VASP_eV": {"N and Lu_3 at 400 eV": 14.06, "N and Lu at 400 eV": 13.75, "N_h_GW and Lu at 900 eV": 13.65}, "error_in_%": {"N and Lu_3 at 400 eV": 65.0, "N and Lu at 400 eV": 61.4, "N_h_GW and Lu at 900 eV": 60.3}}, {"distance_Å": 1.3, "all_electrons_eV": 2.005, "VASP_eV": {"N and Lu_3 at 400 eV": 5.673, "N and Lu at 400 eV": 5.003, "N_h_GW and Lu at 900 eV": 4.533}}, {"distance_Å": 1.4, "all_electrons_eV": -2.03, "VASP_eV": {"N and Lu_3 at 400 eV": 0.263, "N and Lu at 400 eV": -0.394, "N_h_GW and Lu at 900 eV": -0.841}}, {"distance_Å": 1.5, "all_electrons_eV": -4.479, "VASP_eV": {"N and Lu_3 at 400 eV": -3.189, "N and Lu at 400 eV": -3.628, "N_h_GW and Lu at 900 eV": -3.889}}, {"distance_Å": 1.6, "all_electrons_eV": -5.869, "VASP_eV": {"N and Lu_3 at 400 eV": -5.265, "N and Lu at 400 eV": -5.424, "N_h_GW and Lu at 900 eV": -5.536}}, {"distance_Å": 1.8, "all_electrons_eV": -6.774, "VASP_eV": {"N and Lu_3 at 400 eV": -6.73, "N and Lu at 400 eV": -6.613, "N_h_GW and Lu at 900 eV": -6.629}}, {"distance_Å": 2.0, "all_electrons_eV": -6.47, "VASP_eV": {"N and Lu_3 at 400 eV": -6.484, "N and Lu at 400 eV": -6.394, "N_h_GW and Lu at 900 eV": -6.396}}]}, "notes_on_the_results": {"doubts": ["At 1, 1.1, 1.2, 1.4 Å a coupled-cluster amplitude is over 0.25, so one determinant describes the pair poorly, and MP2 and CCSD(T) are less sure there."]}, "run_times": ["a free atom's levels in PySCF, in r²SCAN and then Hartree–Fock, to choose its frozen core, 2 runs (1 atoms): 2 to 18 s each on 16 vCPUs (AMD EPYC).", "all-electron runs of a free atom in PySCF: a search of its configurations in r²SCAN, and then LDA, PBE0, ωB97M-V, Hartree–Fock, MP2 and CCSD(T), 2 runs (1 atoms): 7 to 193 s each on 16 vCPUs (AMD EPYC).", "all-electron runs of the pair at each distance in PySCF: a search of its configurations in r²SCAN, and then LDA, PBE0, ωB97M-V, Hartree–Fock, MP2 and CCSD(T) (2 atoms): 4,387 s on 32 vCPUs (AMD EPYC).", "a search of the pair's configurations, in all-electron Hartree–Fock in PySCF (2 atoms): 2,679 s on 16 vCPUs (AMD EPYC).", "all-electron runs of a free atom in PySCF, from each high-spin filling of its s and d orbitals: r²SCAN, LDA, PBE0, ωB97M-V, Hartree–Fock, MP2 and CCSD(T) (1 atoms): 280 s on 16 vCPUs (AMD EPYC).", "all-electron r²SCAN single points without spin in PySCF, of the pair and its atoms (2 atoms): 187 s on 16 vCPUs (Intel Xeon)."]}